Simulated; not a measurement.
{"formula": "V7Ga", "space_group": "I4/mmm", "property": "surface energy and work function", "of": {"face": "(1 0 1)", "termination": "half a plane of Ga, with V at 0.52 Å beneath it as cut"}, "method": {"name": "r²SCAN on a slab", "program": "dft"}, "notes": ["The cut leaves half of one plane on each side, and a face that ends in a whole plane can have very different values.", "The cut breaks 47.7 V–V (2.55 to 3.18 Å) and 25.7 V–Ga (2.65 to 3.07 Å) bonds per nm², for the two new faces together.", "The slab is bare and stoichiometric. A learned potential (PET-OMat) chose its cut and starting positions, from which r²SCAN relaxed it.", "The remaining notes are on the crystal's structure and ground state.", "r²SCAN can give a metal moments that are too large, or that the real one lacks, and can choose the wrong order."], "caution": "Some of these results are doubtful; see the notes after them.", "structure": {"cell": {"a": 4.246, "c": 12.129}, "sites": [["V", "2a", 0, 0, 0], ["V", "4e", 0, 0, 0.2471], ["V", "8g", 0, 0.5, 0.1309], ["Ga", "2b", 0, 0, 0.5]], "relaxed_in": "r²SCAN", "starting_structure": "a calculated one from the Alexandria database", "slab": {"atoms": 48, "thickness_A": 12.0, "surface_cell": {"a": 6.77, "b": 8.49, "gamma": 71.7}}}, "values": {"surface_energy_J_per_m2": null, "work_function_eV": null}, "ground_state": {"method": "r²SCAN", "program": "dft", "energy_above_hull_meV_per_atom": 40, "magnetic_order": "antiferromagnetic"}, "notes_on_the_results": {"notes": ["Those differ slightly, which adds to the error of any difference between the runs, and can by itself fail a check.", "The slab, or the cell that it's set against, may not have kept the crystal's state of spins and orbitals. So its figures are unreliable, and none is given as a value.", "The remaining notes are on the crystal's structure and ground state.", "The crystal lies 40 meV per atom above another structure of this formula, one from our own calculations in space group F4_132."], "on_the_method": {"known_error": "None applies, since it gives no value."}}, "run_times": {"this_property": ["The learned potential PET-OMat, first guess at the structure, which DFT may not use (8 atoms): 8 s on 4 vCPUs (Intel Xeon).", "The learned potential PET-OMat, screening and relaxations of candidate slabs, 3 runs (at most 96 atoms): from 26 s (1 face) to 3.2 min (14 faces) on 16 vCPUs, summing to 4.6 min.", "r²SCAN relaxation in a fixed cell (16 atoms, 81 k-points, spin-polarised, cell with vacuum, 6 steps): 5.0 min on 4 vCPUs (Intel Xeon 6975P-C).", "r²SCAN relaxation in a fixed cell, 2 runs (spin-polarised, cell with vacuum): 8.2 min (24 atoms, 81 k-points, 9 steps) and 11 min (48 atoms, 30 k-points, 7 steps) on 16 vCPUs (Intel Xeon).", "r²SCAN single point, 3 runs (spin-polarised): from 3.7 min (8 atoms, 1,782 k-points) to 8.8 min (8 atoms, 1,859 k-points) on 4 vCPUs (Intel Xeon), summing to 16 min.", "r²SCAN single point, 5 runs (spin-polarised): from 1.9 min (8 atoms, 1,768 k-points) to 11 min (48 atoms, 56 k-points, cell with vacuum) on 16 vCPUs (Intel Xeon), summing to 24 min.", "r²SCAN relaxation in a fixed cell, with its SCF unconverged (32 atoms, 36 k-points, spin-polarised, cell with vacuum): 33 min on 16 vCPUs (Intel Xeon).", "r²SCAN relaxation in a fixed cell (32 atoms, 36 k-points, spin-polarised, cell with vacuum, 6 steps): 66 min on 32 vCPUs (Intel Xeon).", "Together these used 58 vCPU-hours.", "These runs were for 4 cuts of its faces together."]}}